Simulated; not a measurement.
{"formula": "Ca3Zn", "space_group": "Cmcm", "property": "surface energy and work function", "of": {"face": "(1 0 0)", "termination": "0.5 Ca (out of Ca3Zn), with Ca2.5Zn (out of Ca3Zn) at 2.05 Å and Ca3Zn at 4.09 Å beneath it as cut"}, "method": {"name": "r²SCAN on a slab", "program": "dft"}, "notes": ["The cut isn't flat, but goes round some atoms.", "The cut breaks 14.9 Ca–Ca (3.70 to 3.99 Å) and 8.9 Ca–Zn (3.08 to 3.15 Å) bonds per nm², for the two new faces together.", "The slab is bare and stoichiometric. A learned potential (PET-OMat) chose its cut and starting positions, from which r²SCAN relaxed it."], "caution": "Some of these results are doubtful; see the notes after them.", "structure": {"cell": {"a": 4.094, "b": 13.228, "c": 10.137}, "sites": [["Ca", "4c", 0, 0.0719, 0.25], ["Ca", "8f", 0, 0.3558, 0.0632], ["Zn", "4c", 0, 0.7459, 0.25]], "relaxed_in": "r²SCAN", "starting_structure": "a calculated one from the Materials Project", "slab": {"atoms": 40, "thickness_A": 10.2, "surface_cell": {"a": 10.14, "b": 13.23, "gamma": 90.0}}}, "values": {"surface_energy_J_per_m2": null, "work_function_eV": null}, "ground_state": {"method": "r²SCAN", "program": "dft", "energy_above_hull_meV_per_atom": 1, "magnetic_order": "ferromagnetic", "kind_of_order_is_decided_in_this_method": false}, "notes_on_the_results": {"notes": ["More than 3.5 Å below the face, neighbouring atoms move 1.0 Å against each other as the slab relaxes, so it may no longer be a piece of this crystal. So its figures are unreliable, and none is given as a value.", "The remaining notes are on the crystal's structure and ground state.", "The magnetic order is undecided, since a rougher run with opposed spins, which are slight within the atomic spheres, ended near or below parallel spins and wasn't followed up. DFT often gives a metal weak moments that the real one lacks, so this one's may not be real."], "on_the_method": {"known_error": "None applies, since it gives no value."}}, "run_times": {"this_property": ["The learned potential PET-OMat, first guess at the structure, which DFT may not use (8 atoms): 8 s on 4 vCPUs (Intel Xeon).", "The learned potential PET-OMat, screening and relaxations of candidate slabs, 3 runs (at most 96 atoms): from 28 s (1 face) to 3.0 min (13 faces) on 16 vCPUs, summing to 4.0 min.", "r²SCAN relaxation in a fixed cell (16 atoms, 36 k-points, spin-polarised, cell with vacuum, 4 steps): 6.2 min on 4 vCPUs (Intel Xeon Platinum 8488C).", "r²SCAN relaxation in a fixed cell, 3 runs (spin-polarised, cell with vacuum): from 87 s (16 atoms, 81 k-points, 4 steps) to 15 min (40 atoms, 12 k-points, 12 steps) on 16 vCPUs, summing to 24 min.", "r²SCAN single point, 4 runs (spin-polarised): from 3.9 min (8 atoms, 840 k-points) to 32 min (16 atoms, 112 k-points, cell with vacuum) on 4 vCPUs, summing to 45 min.", "r²SCAN single point, 3 runs (spin-polarised): from 7.0 min (40 atoms, 30 k-points, cell with vacuum) to 19 min (8 atoms, 960 k-points) on 16 vCPUs, summing to 35 min.", "Together these used 20 vCPU-hours.", "These runs were for 4 cuts of its faces together."]}}